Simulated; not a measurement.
{"formula": "ScNb3Se6", "space_group": "P6_3/mcm", "property": "electric field gradients and quadrupole couplings", "method": {"name": "r²SCAN", "program": "dft", "known_error": "In our tests on 74 crystals, 83 quadrupole couplings of various elements lay typically 10% from the measured ones, and within 25% four times in five, though small ones can be far off."}, "notes": ["The gradients are for atoms at rest. Vzz is the tensor's principal value of largest size. A coupling is the size of eQVzz/h, for the isotope's tabulated quadrupole moment Q (Stone, IAEA, INDC(NDS)-0833, 2021). A site's number counts its element's sites in the structure's order."], "caution": "Some of these results are doubtful; see the notes after them.", "values": {"sites": {"Sc": {"Vzz_1e21_V_per_m2": -2.94, "asymmetry": 0.0, "isotope": "45Sc", "quadrupole_coupling_size_MHz": 15.7, "highest_NQR_line_MHz": 3.35}, "Nb1": {"Vzz_1e21_V_per_m2": -4.78, "asymmetry": 0.0, "Vzz_axis": "along c", "isotope": "93Nb", "quadrupole_coupling_size_MHz": 37.0, "highest_NQR_line_MHz": 6.17}, "Nb2": {"Vzz_1e21_V_per_m2": -3.48, "asymmetry": 0.0, "Vzz_axis": "along c", "isotope": "93Nb", "quadrupole_coupling_size_MHz": 26.9, "highest_NQR_line_MHz": 4.48}, "Se": {"Vzz_1e21_V_per_m2": 3.37, "asymmetry": 0.95}}}, "structure": {"cell": {"a": 6.058, "c": 13.513}, "sites": [["Sc", "2b", 0, 0, 0], ["Nb", "2a", 0, 0, 0.25], ["Nb", "4c", "1/3", "2/3", 0.25], ["Se", "12k", 0.338, 0, 0.1267]], "relaxed_in": "r²SCAN", "starting_structure": "a guess, made by putting other elements into another crystal's structure, and relaxing or resizing it with learned potentials"}, "ground_state": {"method": "r²SCAN", "program": "dft", "energy_above_hull_meV_per_atom": 0, "magnetic_order": "none"}, "notes_on_the_results": {"notes": ["By Löwdin's projections, Nb1's d orbitals hold 4.25 electrons, and dxy + dx²−y² − (dxz + dyz)/2 − dz² is −0.03, with z along the axis of Vzz; Nb2's d orbitals hold 4.27 electrons, and dxy + dx²−y² − (dxz + dyz)/2 − dz² is +0.02, with z along the axis of Vzz. These counts move charge from anions to cations, so they compare only between sites with like neighbours, and to about 0.03 electron. A positive imbalance makes Vzz more positive, but uneven p orbitals, which aren't counted, often outweigh it.", "Where the asymmetry is near 1, Vzz's sign and axis say little.", "The remaining notes are on the crystal's structure and ground state.", "In r²SCAN, a gap as narrow as this crystal's is often half the real one, or less."]}, "run_times": {"this_property": ["r²SCAN single point with electric field gradients (20 atoms, 108 k-points): 32 s on 4 vCPUs (Intel Xeon).", "r²SCAN single point (20 atoms, 108 k-points): 35 s on 4 vCPUs (Intel Xeon).", "Together these used 4.5 vCPU-minutes."]}}